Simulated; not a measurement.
{"formula": "Rb2NaRhBr6", "space_group": "P-3m1", "property": "spin–orbit splittings at the band edges", "method": {"name": "r²SCAN with spin–orbit coupling", "program": "dft", "known_error": "In our tests on 11 semiconductors with no atom heavier than tellurium, r²SCAN's split-off energies were typically 5% under the measured ones (in Carrier and Wei, arXiv:cond-mat/0403409), while its gaps are usually too narrow, and its spin splittings have had only one test against measurement (Sakano et al., arXiv:1205.3005)."}, "notes": ["The bands, and so the gap, were made self-consistent with spin–orbit coupling, with no atom moved.", "The crystal has an inversion, which with time reversal keeps every level twofold, so no band's spins are split.", "The remaining notes are on the crystal's structure and ground state.", "In our tests on compounds of Rh, Ir, Pd, Pt or Au with oxygen or a halogen, the gap in r²SCAN+rVV10 was typically 30 to 50% narrower than HSE06's, which may itself be too wide."], "structure": {"cell": {"a": 7.313, "c": 6.763}, "sites": [["Rb", "2d", "1/3", "2/3", 0.2971], ["Na", "1a", 0, 0, 0], ["Rh", "1b", 0, 0, 0.5], ["Br", "6i", 0.1628, 0.8372, 0.7117]], "relaxed_in": "r²SCAN+rVV10", "starting_structure": "a calculated one, made by putting other elements into a structure from the Materials Project or the Crystallography Open Database and relaxing it with the learned potential PET-OMat"}, "values": {"r²SCAN_gap_without_the_coupling_eV": 1.75, "r²SCAN_gap_with_the_coupling_eV": 1.71, "valence_top_at": "M", "conduction_bottom_at": "L", "valence_spin_splitting_meV": 0, "valence_spin_splitting_coefficient_α_eV_Å": 0, "conduction_spin_splitting_meV": 0, "conduction_spin_splitting_coefficient_α_eV_Å": 0}, "ground_state": {"method": "r²SCAN+rVV10", "program": "dft", "energy_above_hull_meV_per_atom": 14, "magnetic_order": "none"}, "notes_on_the_results": {"notes": ["Without the coupling, neither edge is a threefold level that lies clear of the other bands, so no split-off energy is given."]}, "run_times": {"this_property": ["r²SCAN single point, 2 runs (10 atoms): 13 s (48 k-points) and 18 s (150 k-points) on 4 vCPUs (Intel Xeon).", "r²SCAN single point with band energies, 2 runs (10 atoms, 48 k-points): 13 s (bands at 21 k-points) and 22 s (bands at 41 k-points) on 4 vCPUs (Intel Xeon).", "r²SCAN+SOC single point with band energies (10 atoms, 48 k-points, with a search for the band edges over many further k-points): 7 s on 16 vCPUs (Intel Xeon).", "Together these used 6.3 vCPU-minutes."]}}